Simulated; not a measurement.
{"formula": "Sc5Co4Sn", "space_group": "P4/mmm", "property": "optical response and colour of a metal", "method": {"name": "r²SCAN", "program": "dft", "known_error": "In our tests on 21 metals, its reflectance near 633 nm missed the measured one by 4 percentage points in the median, but by 19 to 28 in copper, TiN and AuAl₂, and in an earlier test by 38 in VN."}, "notes": ["The spectrum is that of independent particles, without local fields or spin–orbit coupling. The free electrons' damping isn't calculated, but taken as 0.1 eV. The transitions between bands are smeared by 0.1 eV, and their lifetimes, which would smooth peaks and dips, are left out.", "A reflectance is a flat surface's at normal incidence, and the colour is that of its mirror reflection in daylight. They and ε are means over polarisations. The film is free-standing and has that mean ε, and the sunlight is AM1.5G. The sphere is far smaller than the wavelength, and a value for a range is a mean over photon energy.", "These are the figures of the magnetic order that is given, and can change much with that order. The plasma energy and colour can be far off if the moments are false.", "The lowest plasmon is taken as the first energy at which ε₁ rises through zero with an ε₂ under 2, or under 5 if that zero is sharp. The strongest peak of energy loss can lie far higher. Over 8 eV ε₁ often grazes zero, so the plasmon can be many eV wide, and another zero could have counted. Its energy hasn't been tested against measurement.", "The remaining notes are on the crystal's structure and ground state.", "r²SCAN puts the magnetic metals Cr, Fe and Co too low in energy beside many of their compounds, so one that has been made can seem unstable, most of all where that element is among its competing phases.", "r²SCAN can give a metal moments that are too large, or that the real one lacks, and can choose the wrong order."], "values": {"unscreened_plasma_energy_of_free_electrons_eV": 3.77, "least_unscreened_plasma_energy_over_polarisations_eV": 2.3, "polarisation_of_plasmon_and_onset": "across c", "lowest_plasmon_eV": 13.83, "interband_onset_eV": null, "reflectance_percent": {"450 nm": 52, "550 nm": 48, "633 nm": 47, "650 nm": 48}, "permittivity_at_633_nm": {"ε1": 8.3, "ε2": 18}, "interband_ε2": {"0.5 eV": 29, "0.75 eV": 23, "1 eV": 21, "1.25 eV": 19, "1.5 eV": 19, "2 eV": 18, "3 eV": 18, "5 eV": 8.7}, "colour_CIELAB": {"L*": 75, "a*": 0, "b*": -3, "C*": 3}, "sunlight_absorbed_by_an_opaque_piece_percent": 48, "daylight_through_a_10_nm_film_percent": 22, "width_of_hyperbolic_range_eV": 0.0, "absorption_of_a_small_sphere_in_water_um2_per_um3": {"400 to 700 nm": 11, "700 to 1350 nm": 5.7}, "mean_interband_ε2_from_800_to_2500_nm": 22}, "structure": {"cell": {"a": 3.204, "c": 16.566}, "sites": [["Sc", "1a", 0, 0, 0], ["Sc", "2g", 0, 0, 0.1873], ["Sc", "2g", 0, 0, 0.3732], ["Co", "2h", 0.5, 0.5, 0.0945], ["Co", "2h", 0.5, 0.5, 0.2861], ["Sn", "1d", 0.5, 0.5, 0.5]], "relaxed_in": "r²SCAN", "starting_structure": "a calculated one from the Alexandria database"}, "ground_state": {"method": "r²SCAN", "program": "dft", "energy_above_hull_meV_per_atom": 50, "magnetic_order": "ferromagnetic"}, "notes_on_the_results": {"notes": ["The free electrons' plasma energy is 3.77 eV (4.3 across c and 2.3 along c). The plasmon is given for light polarised across c, where the crystal conducts best. That polarisation's ε₁ first rises through zero at 1.02 eV, but with an ε₂ of 20 that is too damped to count as a plasmon. The lowest zero that is sharp, or has little loss, is the plasmon at 13.83 eV.", "Up to 8 eV, the mean ε₂ of the transitions between bands has a local peak of 21 at 2.6 eV. For light polarised across c, the ε₂ of the transitions between bands is already over 1 at 0.3 eV, the lowest energy that is looked at, so no onset is given. A clear window, in which it stays under 1 just above the plasmon, is looked for only where the plasmon lies under 5 eV.", "The absorption of a small sphere of it in water has no strong, clear peak between 0.5 and 5 eV, but rises to 58 μm² per μm³ by 5 eV. The sphere's plasmon needs ε₁ near −3.5 and a small ε₂.", "From 0.3 eV, the lowest energy that is looked at, to 1.01 eV, ε₁ is negative for one polarisation and positive for another, and that is the widest of several such stretches. But to count as hyperbolic it has to be larger in size than ε₂ in both, and no such range is 0.05 eV wide. Within that stretch it comes nearest at 0.79 eV, where ε is −6.1 + 22i across c and 8.8 + 33i along c."]}, "run_times": {"this_property": ["r²SCAN single point with independent-particle optics (10 atoms, 484 k-points, 242-point k-mesh for the optics, 168 bands, k·p interpolation between the k-points, spin-polarised): 3.9 min on 4 vCPUs (AMD EPYC)."]}}